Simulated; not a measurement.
{"formula": "Ca3YAg4", "space_group": "P4/mmm", "property": "plasma frequency and Fermi velocity", "method": {"name": "r²SCAN", "program": "The DFT code and BoltzTraP2 26.3.1", "known_error": "In our tests on 28 metals, its plasma frequencies missed the measured ones by 13% in the median and were mostly too high, most of all in the magnets Fe and FeSn, at 1.7 and 2.6 times the measured."}, "notes": ["BoltzTraP2 interpolated the bands from 670 irreducible k-points. The sums over the Fermi surface are at 300 K, without spin–orbit coupling. The plasma frequency is Drude's, unscreened. All electrons are taken to have one mean free path λ, which isn't calculated. Correlations that make electrons heavier are left out."], "structure": {"cell": {"a": 3.672, "c": 14.682}, "sites": [["Ca", "1a", 0, 0, 0], ["Ca", "2g", 0, 0, 0.252], ["Y", "1b", 0, 0, 0.5], ["Ag", "2h", 0.5, 0.5, 0.1248], ["Ag", "2h", 0.5, 0.5, 0.3856]], "relaxed_in": "r²SCAN", "starting_structure": "a calculated one from the Alexandria database"}, "values": {"plasma_frequency_eV": 5.39, "rms_fermi_velocity_1e5_m_per_s": 6.05, "resistivity_times_mean_free_path_1e-16_ohm_m2": 11.3, "lowest_plasma_frequency_eV": 5.19, "highest_plasma_frequency_eV": 5.48, "resistivity_times_mean_free_path_along_best_axis_1e-16_ohm_m2": 10.8, "resistivity_times_mean_free_path_along_worst_axis_1e-16_ohm_m2": 12.3}, "ground_state": {"method": "r²SCAN", "program": "dft", "energy_above_hull_meV_per_atom": 23, "magnetic_order": "none"}, "notes_on_the_results": {"notes": ["The plasma frequency is 5.48 eV in the ab plane and 5.19 along c, with a root mean square of 5.39. On their own k-mesh, these sums have 0.75 states per eV and atom at the Fermi level.", "The resistivity times λ is 10.8 × 10⁻¹⁶ Ω m² in the ab plane and 12.3 along c, with a harmonic mean of 11.3."]}, "run_times": {"this_property": ["r²SCAN single point with band energies, 2 runs (8 atoms, 256 k-points): 24 s (bands at 56 k-points) and 25 s (bands at 110 k-points) on 4 vCPUs (AMD EPYC).", "r²SCAN single point with band energies, 5 runs (8 atoms, 256 k-points): from 12 s (bands at 275 k-points) to 43 s (bands at 670 k-points) on 16 vCPUs (AMD EPYC), summing to 2.0 min.", "BoltzTraP2, band interpolation and Boltzmann transport, 4 runs (8 atoms, 8 bands): from 8 s (56 irreducible k-points) to 18 s (670 irreducible k-points) on 4 vCPUs (AMD EPYC), summing to 50 s.", "Together these used 38 vCPU-minutes."]}}